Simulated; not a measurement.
{"formula": "C11H9Cl2N3O", "space_group": "P-1", "property": "effective masses", "method": {"name": "r²SCAN+rVV10 without spin–orbit coupling or phonons, as the bare bands' conductivity masses, averaged over each edge's carriers at 300 K", "program": "The DFT code and BoltzTraP2 26.3.1"}, "notes": ["A carrier's mass is the harmonic mean over directions.", "The distance to the next band is the least at one k-point, among the states within 0.1 eV of the edge.", "A density-of-states mass gives the effective density of states at 300 K, and can lie under the conductivity mass where a band isn't parabolic.", "Values are capped at 50 mₑ. A heavier mass is only rough, and the interpolation's noise can make it far too light.", "Coordinates of k are in the reciprocal axes of the conventional cell.", "The remaining notes are on the crystal's structure and ground state.", "In a crystal of molecules, the gap in r²SCAN+rVV10 was typically 35 to 45% narrower than by G₀W₀ in our tests."], "values": {"electron_mass_mₑ": 14, "electron_masses_by_direction_mₑ": {"at 8° from [1−11]": 5.3, "at 24° from a": "over 50", "at 11° from [011]": "over 50"}, "electron_density_of_states_mass_mₑ": 11, "effective_density_of_conduction_states_at_300_K_per_cm3": 9.3e+20, "conduction_bottom_at": "zone-boundary point k = (0.5, 0, 0)", "distance_to_the_next_conduction_band_eV": 0.04, "hole_mass_mₑ": 9.9, "hole_masses_by_direction_mₑ": {"at 10° from [110]": 6.0, "at 24° from [1−10]": 12, "at 2° from the normal to the ab plane": 19}, "hole_density_of_states_mass_mₑ": 5.9, "effective_density_of_valence_states_at_300_K_per_cm3": 3.6e+20, "valence_top_at": "zone-boundary point k = (0.5, 0, 0.5)", "distance_to_the_next_valence_band_eV": 0.07}, "structure": {"cell": {"a": 6.926, "b": 8.815, "c": 9.681, "alpha": 73.8, "beta": 86.22, "gamma": 84.65}, "sites": [["C", "2i", 0.0436, 0.2062, 0.1138], ["C", "2i", 0.1152, 0.8419, 0.9342], ["C", "2i", 0.1251, 0.3194, 0.9941], ["C", "2i", 0.1905, 0.6673, 0.4482], ["C", "2i", 0.2032, 0.5459, 0.5752], ["C", "2i", 0.2464, 0.6349, 0.3183], ["C", "2i", 0.2566, 0.9562, 0.8581], ["C", "2i", 0.2551, 0.7631, 0.1781], ["C", "2i", 0.2752, 0.3961, 0.5686], ["C", "2i", 0.3033, 0.4021, 0.9892], ["C", "2i", 0.3277, 0.3766, 0.433], ["H", "2i", 0.0968, 0.1653, 0.2212], ["H", "2i", 0.1536, 0.5663, 0.6774], ["H", "2i", 0.2236, 0.9985, 0.7446], ["H", "2i", 0.2528, 0.0569, 0.9034], ["H", "2i", 0.2875, 0.2982, 0.6652], ["H", "2i", 0.3108, 0.5031, 0.894], ["H", "2i", 0.3095, 0.4418, 0.0859], ["H", "2i", 0.4057, 0.9035, 0.8669], ["H", "2i", 0.4317, 0.3209, 0.9855], ["O", "2i", 0.3752, 0.8598, 0.1547], ["N", "2i", 0.0235, 0.3426, 0.8786], ["N", "2i", 0.1244, 0.7567, 0.0782], ["N", "2i", 0.3135, 0.4903, 0.3117], ["Cl", "2i", 0.0979, 0.8549, 0.4505], ["Cl", "2i", 0.4166, 0.1908, 0.4177]], "relaxed_in": "r²SCAN+rVV10", "starting_structure": "a measured one from the Crystallography Open Database"}, "ground_state": {"method": "r²SCAN+rVV10", "program": "dft", "energy_above_hull_meV_per_atom": 343, "magnetic_order": "none"}, "notes_on_the_results": {"notes": ["Electrons, whose edge lies at the zone-boundary point k = (0.5, 0, 0): 5.28 mₑ at 8° from [1−11], 51 at 24° from a and 180 at 11° from [011], with a harmonic mean of 14.0. Their density-of-states mass, with all bands and valleys, is 11.1 mₑ. At the edge's own wavevector, the next band lies 0.23 eV higher. Among the states within 0.1 eV of the edge, that vertical distance falls to about 0.04 eV.", "The remaining notes are on the crystal's structure and ground state.", "Its volume ends 6% smaller than in the measured structure from which it began. The calculation leaves out thermal and zero-point expansion."], "on_the_method": {"known_error": "We have no test on crystals of molecules or on bands as narrow as its electrons' and holes', whose masses depend strongly on the functional, and whose real carriers often hop as small polarons."}}, "run_times": {"this_property": ["r²SCAN+rVV10 single point with band energies, 5 runs (52 atoms, 18 k-points): from 9 s (bands at 20 k-points) to 44 s (bands at 320 k-points) on 16 vCPUs (AMD EPYC), summing to 2.4 min.", "BoltzTraP2, band interpolation and Boltzmann transport (52 atoms, 8 bands, 324 irreducible k-points): 4 s on 4 vCPUs (Intel Xeon).", "Together these used 38 vCPU-minutes."]}}